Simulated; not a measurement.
{"step": "Me-amd* → CH3NC(CH3)NCH2* + H*", "abbreviations": {"Me-amd": "N,N'-dimethylacetamidinate, C4H9N2"}, "face": "CoSi₂(110)", "about": "Part of a network of reactions for the thermal atomic layer deposition of CoSi2 on itself. The slab was cut from the crystal at rev-vdW-DF2's lattice (a = 5.349 Å), and is 7.6 Å thick, with its lowest 60% of atoms held and Co and Si outermost. In rev-vdW-DF2 its surface energy is 16% above that of the lowest face that was tried, (111), at chemical potentials midway between those of the film's equilibria with its two neighbouring solids. In rev-vdW-DF2's tests of this slab with Cl, CO and an adatom, a finer k-mesh than the energies' moved an energy of adsorption by up to 0.03 eV (1.8%), a wider cell (where the site was the same) by 0.02 eV (1.3%), and more held layers by 0.03 eV (1.8%), where the percentages are of those energies' mean size.", "method": "Plane-wave PAW DFT in our DFT code. rev-vdW-DF2 made the structures and vibrations, from starts that learned potentials proposed, and r²SCAN+rVV10, optB88-vdW and RPBE are single points on those structures. optB88-vdW is close kin to rev-vdW-DF2, so their agreement shows little, and RPBE has no dispersion, so it binds large fragments too weakly. A star marks what is adsorbed. Each fragment is alone in its cell on a clean face, where a film that grows is crowded and rough. Energies are electronic, with no zero-point energy unless they say so. The slab is Co30Si60, with its lowest 54 atoms held, in a cell of 1.21 nm² by 25 Å, with a dipole correction. Its k-mesh is 2×2 shifted for structures and 3×3 shifted for energies, which are extrapolated from a Gaussian smearing of 0.2 eV. Each energy had a search for lower electronic states. rev-vdW-DF2's also tested for a magnet, and the other methods have spin only where it found one. Wavenumbers are with the slab held still, so by the reduced mass the stretch of a bond to one of its atoms is too low, by up to about half where that atom is much the lighter. Reactants and products are each at their lowest found, and apart, from runs that aren't among those timed here. Atoms count as bonded within 1.22 times the sum of their covalent radii plus 0.1 Å, and hollows of different stacking aren't told apart.", "search": "The learned potential PET-MAD began 18 scans and 40 guesses with the bonds half made, and refined the lowest, which it also tried at 24 other places. Another learned potential climbed from 32 copies of the lowest tops. DFT tried 3 of the lowest paths, and a lower one may exist. Moves between sites and conformers are taken to be faster than the step. One calculator jumped between all these structures, which is the likely cause of any warning on its trajectory's energy.", "known_errors": ["Against 15 barriers of small molecules on Ru, Rh, Ir and NiAl, derived from measurements (three are those of functionals that match molecular beams, one of them RPBE), the mean absolute error was 0.41 eV (46% of the mean size) in rev-vdW-DF2, 0.50 (55%) in r²SCAN+rVV10, 0.35 (39%) in optB88-vdW and 0.16 (18%) in RPBE. On average rev-vdW-DF2 put the 7 from the gas 0.56 eV (77%) too low, the 5 splittings on the surface 0.29 eV (31%) too low and the 3 recombinations 0.28 eV (22%) too high. In rev-vdW-DF2, 29 differences between them of over 0.2 eV (0.87 on average) were 58% off, and 86% had the right sign. So rev-vdW-DF2 missed our pass mark (0.2 eV and 25%, with differences under 50% off and 85% right in sign). RPBE met it. Trends between faces are barely tested. No measured case had a halogen, a precursor or a large ligand, or was on Mo or a silicide.", "A random 162 steps were searched again on PET-MAD alone, about three times as hard and from another seed. In rev-vdW-DF2 its top was over 0.1 eV lower (about 14% of a typical barrier) in 24, and that much higher in 11. Only 10 of the lower ones were converged saddles that lead to the products, and those were at most 0.5 eV lower.", "As a test of the program alone, VASP made r²SCAN+rVV10 single points on the same structures for 1099 steps of smaller fragments without spin. Its barriers differed from our DFT code's by a mean 0.004 eV (0.6% of their mean size), and by at most 0.03."], "outcome": "The top is a saddle that was converged on DFT's forces, with a negative curvature along its mode. DFT relaxations from its two sides gave the structures before and after it. Those could stop at 0.05 eV/Å, so either may be a shelf and no true minimum.", "top_above_the_reactants_eV": {"rev-vdW-DF2": 0.96, "r²SCAN+rVV10": 0.91, "optB88-vdW": 1.04, "RPBE": 1.08, "range": "0.17 eV, 17% of their mean size (0.13 eV without RPBE)"}, "reaction_energy_eV": {"rev-vdW-DF2": -0.16, "r²SCAN+rVV10": -0.31, "optB88-vdW": -0.14, "RPBE": -0.05, "range": "0.26 eV, 158% of their mean size (0.17 eV without RPBE)", "signs": "agree"}, "rates": {"about": "By transition-state theory, at kT/h over the highest in free energy of the top and the two sides, with no tunnelling, diffusion or count of equivalent paths. Where two fragments meet, a constant is per site, and is to be multiplied by both coverages. The adsorbate's atoms vibrate harmonically on a rigid slab, with imaginary modes and those under 50 cm⁻¹ raised to that, which understates the entropy of what is loosely bound.", "°C": [200, 300, 400], "forward": {"rev-vdW-DF2_zero_point_change_to_the_top_eV": -0.16, "rev-vdW-DF2_prefactor_over_the_top_at_300_°C_per_s": "1.8e+12", "log10_rate_constant_per_s": {"rev-vdW-DF2": [3.7, 5.2, 6.3], "r²SCAN+rVV10": [4.3, 5.7, 6.7], "optB88-vdW": [2.9, 4.6, 5.7], "RPBE": [2.5, 4.2, 5.4], "range": [1.8, 1.5, 1.3], "range_without_RPBE": [1.4, 1.1, 1.0]}}, "backward": {"rev-vdW-DF2_zero_point_change_to_the_top_eV": -0.03, "rev-vdW-DF2_prefactor_over_the_top_at_300_°C_per_s": "6.0e+12", "log10_rate_constant_per_s": {"rev-vdW-DF2": [1.1, 3.2, 4.6], "r²SCAN+rVV10": [0.0, 2.3, 3.9], "optB88-vdW": [0.6, 2.7, 4.3], "RPBE": [1.1, 3.2, 4.6], "range": [1.1, 0.9, 0.7], "range_without_RPBE": [1.1, 0.9, 0.7]}}}, "in_rev-vdW-DF2": {"apart": {"Me-amd*": "N to 1 Co; N to 1 Si", "CH3NC(CH3)NCH2*": "C to 1 Si; N to 1 Si; N to 1 Co", "H*": "H to 1 Co and 1 Si"}, "along_the_path": {"before": {"eV_against_the_top_on_the_structures_mesh": -0.67, "parting_C1–H3_Å": 1.1, "bonded": "N to 1 Si (×2)"}, "top": {"eV_against_the_top_on_the_structures_mesh": 0.0, "parting_C1–H3_Å": 1.56, "bonded": "C to 1 Co; H to 1 Co and 1 Si; N to 1 Si (×2)"}, "after": {"eV_against_the_top_on_the_structures_mesh": -0.19, "parting_C1–H3_Å": 2.11, "bonded": "C to 1 Co; H to 1 Co and 1 Si; N to 1 Si (×2)"}}, "at_the_top": {"bonds_to_the_slab_Å": {"C1–Co(s)": [2.14], "H3–Co(s)": [1.55], "H3–Si(s)": [1.82], "N5–Si(s)": [1.84], "N11–Si(s)": [1.88]}, "own_bonds_Å": {"C1–N5": 1.45, "N5–C6": 1.33, "C6–C7": 1.5, "C6–N11": 1.34, "N11–C12": 1.47}, "bader_charge_e": -1.19, "bader_charges_e": {"C1": 0.16, "N5": -1.43, "C6": 1.04, "C7": 0.02, "N11": -1.37, "C12": 0.31}, "work_function_eV": {"clean": 5.09, "with_it": 3.77}, "d_band_centre_of_the_bonded_atoms_when_clean_eV": -1.17, "largest_move_of_a_slab_atom_Å": 0.33, "wavenumbers_cm-1": "751i 48 87 131 150 167 212 252 267 300 340 385 473 528 549 615 669 811 863 974 1001 1021 1069 1083 1116 1155 1165 1348 1376 1403 1411 1416 1428 1438 1447 1504 1749 2902 2946 2949 2965 2994 2999 3007 3065", "structure_Å": "C1 0.00 0.00 2.07; H2 0.74 0.75 2.39; H3 0.06 -1.26 1.16; H4 -0.10 -0.77 2.85; N5 -1.28 0.57 1.71; C6 -2.38 0.51 2.47; C7 -2.26 0.32 3.95; H8 -2.69 -0.65 4.26; H9 -2.82 1.10 4.47; H10 -1.21 0.36 4.27; N11 -3.57 0.63 1.88; C12 -4.73 0.88 2.76; H13 -5.63 1.00 2.13; H14 -4.91 0.03 3.44; H15 -4.60 1.81 3.33; Co(s) 0.74 -0.35 0.09; Si(s) 0.03 -2.63 -0.05; Si(s) -1.12 1.13 -0.04; Si(s) -3.92 0.30 0.06"}}, "run_times": ["a search for a fragment's poses with the learned potential PET-MAD (105 atoms): 1,329 s on 16 vCPUs (Intel Xeon).", "a search for a step's saddles with the learned potential PET-MAD (105 atoms): 2,653 s on 16 vCPUs (Intel Xeon).", "rev-vdW-DF2 search for a saddle and its ends in our DFT code, with the learned potential PET-MAD choosing the steps (105 atoms): 1,681 s on 16 vCPUs (Intel Xeon).", "rev-vdW-DF2 relaxation of a slab in our DFT code (90 atoms): 25 s on 16 vCPUs (AMD EPYC).", "rev-vdW-DF2 single point on a slab in our DFT code, with a search for lower electronic states, 3 runs (90 to 105 atoms): 59 to 470 s each on 16 vCPUs (AMD EPYC, Intel Xeon).", "r²SCAN+rVV10 single point on a slab in our DFT code, with a search for lower electronic states, 2 runs (90 to 105 atoms): 132 to 217 s each on 16 vCPUs (AMD EPYC).", "optB88-vdW single point on a slab in our DFT code, with a search for lower electronic states, 2 runs (90 to 105 atoms): 87 to 154 s each on 16 vCPUs (Intel Xeon).", "RPBE single point on a slab in our DFT code, with a search for lower electronic states, 2 runs (90 to 105 atoms): 38 to 48 s each on 16 vCPUs (AMD EPYC).", "searches for saddles and their ends with a learned potential, and not DFT (105 atoms): 18 s on one shared H100.", "rev-vdW-DF2 force constants of an adsorbate by finite differences in our DFT code, 3 runs (105 atoms): 453 to 1,448 s each on 16 vCPUs (AMD EPYC, Intel Xeon)."]}